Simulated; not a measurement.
{"subject": "Segregation of S in place of W to the (211) twin boundary of WSi2 (C11b)", "series": ["Guests in place of W at the (211) twin boundary of WSi2 (C11b), in which the guest changes", "S in place of W at the grain boundaries of WSi2 (C11b), in which the boundary changes"], "method": "Plane-wave PAW r²SCAN, at a cutoff of 330 eV, with no spin–orbit coupling, zero-point energy or entropy. The periodic cell has 162 sites and one guest for every 0.85 nm² of the boundary, 8.4 Å from its images. Its size is fixed, and its second boundary, whose atoms are held, is 12.9 Å away. The learned potential PET-MAD proposed forms at the boundary from 29 starts. r²SCAN relaxed 5 of those forms, mostly the likeliest to be lowest. The perfect crystal, in a cell of 81 sites, was searched likewise. Throughout, the perfect crystal included, the guest replaces one W atom. It may prefer another sort of site, which isn't compared here. A guest beside a vacancy wasn't tried, and a large one may lie lower there. Relaxations ran to 0.015 eV/Å, looser than the program's default, on 4 k-points with a Gaussian smearing of 0.25 eV. Each energy is a single point on 27 k-points, at a smearing of 0.15 eV, with a search for lower electronic states, extrapolated to no smearing. In those the program solves a few k-points and interpolates to the rest, which isn't its default, and the search's trials take a coarser mesh. The other cells' meshes are about as dense. The other methods are such single points on r²SCAN's lowest structures, scaled to their own volume of WSi2: PBEsol (330 eV, lengths × 0.9988) and RPBE (330 eV, lengths × 1.011). Neighbours are an element's atoms up to 1.25 times as far as its nearest. A segregation energy is a form's energy less that of the guest's lowest form in the perfect crystal, so a negative one means that the boundary binds it. The perfect crystal's lowest form was also relaxed in r²SCAN in a cell of 432 sites. That changes its lowest energy by -0.04 eV in r²SCAN, -0.03 eV in PBEsol and -0.03 eV in RPBE, and the segregation energies count from there. Whether the guest would dissolve or precipitate isn't tested.", "known_errors": "In our tests on 6 cases in conducting compounds, twice the area moved the lowest segregation energy by 0.03 eV on average (3% of the mean size, and at most 0.05 eV), and the change in the work of separation by 0.02 eV on average (2% of the mean size, and at most 0.03 eV). Harder searches on other potentials found a form over 0.05 eV lower, in the bulk or at the boundary, in 1 of 20 random cases, and on the faces in 1 of 20. The wider cells were of NiAl, RuAl and TiN, the searches were in those, ZrN and TaN, and neither had a silicide or an antisite. In MoSi2 and WSi2 a defect's energy can converge slowly with the cell's size. So a weak binding's sign may differ at a lower coverage. ", "lab_check": "Too few measurements could be compared to pass or fail our segregation energies in conducting compounds. Against the only one, a loosely measured free energy in NiAl, r²SCAN bound the guest too strongly, by 438% of the measured size.", "clean_boundary": {"method": "r²SCAN", "crystal": "C11b", "disorientation_deg": 42.16, "energy_J_m2": 1.596, "excess_volume_A": 0.22, "work_of_separation_J_m2": 3.33, "roomiest_hole_radius_A": 2.23, "roomiest_hole_radius_in_the_bulk_A": 1.74, "repeat_in_coincidence_cells": 1, "found_by": "A search of 1,173 trials on interatomic potentials, ranked by the learned PET-MAD, varied the grains' slide, the boundary's number of atoms and its repeat, at the crystal's composition. r²SCAN relaxed the lowest candidates, and this is the lowest of those that ended soundly, or the simplest that ties with it."}, "in_the_perfect_crystal": [{"form": "in place of W", "r²SCAN": {"site_without_the_guest": {"neighbours": "10 Si at a mean 2.61 Å and 4 W at a mean 3.21 Å", "Voronoi_volume_A3": 13.4}, "guest_off_that_site_A": 0.83, "guest_to_neighbours_A": {"Si": [2.07, 2.37, 2.37, 2.38, 2.38]}, "guest_Voronoi_volume_A3": 13.5, "largest_move_of_the_host_A": 0.29, "guest_Bader_charge_e": -1.6}}], "at_the_boundary": [{"form": "in place of W, 0.8 Å from the plane", "such_places_per_nm2": 7.02, "r²SCAN": {"site_without_the_guest": {"neighbours": "9 Si at a mean 2.59 Å and 4 W at a mean 3.21 Å", "Voronoi_volume_A3": 14.1}, "guest_off_that_site_A": 1.09, "guest_to_neighbours_A": {"Si": [2.21, 2.25, 2.69, 2.72], "W": [2.49]}, "guest_Voronoi_volume_A3": 15.7, "largest_move_of_the_host_A": 0.66, "guest_Bader_charge_e": -1.31, "segregation_energy_eV": -2.31}}, {"form": "in place of W, 0.5 Å from the plane (the roomiest site)", "such_places_per_nm2": 3.51, "r²SCAN": {"site_without_the_guest": {"neighbours": "10 Si at a mean 2.65 Å and 4 W at a mean 3.30 Å", "Voronoi_volume_A3": 14.5}, "guest_off_that_site_A": 0.95, "guest_to_neighbours_A": {"Si": [2.19, 2.28, 2.47, 2.49], "W": [2.52]}, "guest_Voronoi_volume_A3": 14.5, "largest_move_of_the_host_A": 0.36, "guest_Bader_charge_e": -1.37, "segregation_energy_eV": -1.71}}, {"form": "in place of W, 2.4 Å from the plane (the tightest site)", "such_places_per_nm2": 7.02, "r²SCAN": {"site_without_the_guest": {"neighbours": "9 Si at a mean 2.59 Å and 4 W at a mean 3.22 Å", "Voronoi_volume_A3": 13.8}, "guest_off_that_site_A": 0.99, "guest_to_neighbours_A": {"Si": [2.17, 2.2, 2.61], "W": [2.53]}, "guest_Voronoi_volume_A3": 14.7, "largest_move_of_the_host_A": 0.36, "guest_Bader_charge_e": -1.42, "segregation_energy_eV": -0.74}}], "lowest_form": {"segregation_energy_eV": {"r²SCAN": -2.31, "PBEsol": -2.1, "RPBE": -2.04}, "agreement": "The methods agree on the sign. In r²SCAN, PBEsol and RPBE the boundary binds the guest. They span 0.27 eV, or 12% of the largest."}, "cohesion": {"method": "The cell is parted at the weakest cut that was found for the clean boundary (others may be as weak) by 13 Å of vacuum, with a dipole correction, and relaxed. The change in the work of separation is the guest's energy on the faces less that in its lowest form at the boundary (Rice and Wang's measure), so a positive one strengthens it and a negative one embrittles it. This is ideal brittle parting, with no plasticity, and it matters only as far as the guest gathers there. r²SCAN relaxed 5 of the potential's forms on the faces.", "lab_check": "Too few measurements could be compared to pass or fail our changes to cohesion in conducting compounds. r²SCAN had the right sign for 0 of 2 guests that mechanical tests find to strengthen NiAl's boundaries, or for 2 of 2 with the guest left where the cut finds it. No other compound was checked.", "with_the_guest_in_its_lowest_form_on_or_just_under_either_face": {"form": "0.3 Å beyond the outermost plane of a face that ends in Si, with one W site left empty 2.9 Å away", "r²SCAN": {"site_without_the_guest": {"neighbours": "7 Si at a mean 2.55 Å and 2 W at a mean 3.13 Å"}, "guest_off_that_site_A": 2.9, "guest_to_neighbours_A": {"Si": [2.2, 2.22], "W": [2.67]}, "largest_move_of_the_host_A": 0.53, "guest_Bader_charge_e": -1.26, "change_in_work_function_eV": 0.11, "segregation_energy_eV": -6.06}, "change_in_work_of_separation_eV_per_guest": {"r²SCAN": -3.74, "PBEsol": -3.49, "RPBE": -3.55}, "at_this_coverage": {"r²SCAN": {"J_m2": -0.7, "percent_of_the_clean_work": -21.1}}, "agreement": "The methods agree on the sign. In r²SCAN, PBEsol and RPBE it lowers the work of separation of the boundary. They span 0.25 eV, or 7% of the largest."}, "with_the_guest_left_where_that_cut_finds_it": {"form": "1.7 Å beyond the outermost plane of a face that ends in Si, with one W site left empty 3.1 Å away", "r²SCAN": {"site_without_the_guest": {"neighbours": "7 Si at a mean 2.55 Å and 2 W at a mean 3.13 Å"}, "guest_off_that_site_A": 3.09, "guest_to_neighbours_A": {"Si": [1.98]}, "largest_move_of_the_host_A": 0.69, "guest_Bader_charge_e": -1.23, "change_in_work_function_eV": 0.61, "segregation_energy_eV": -5.44}, "change_in_work_of_separation_eV_per_guest": {"r²SCAN": -3.13, "PBEsol": -2.62, "RPBE": -2.95}, "at_this_coverage": {"r²SCAN": {"J_m2": -0.59, "percent_of_the_clean_work": -17.6}}, "agreement": "The methods agree on the sign. In r²SCAN, PBEsol and RPBE it lowers the work of this parting, which isn't the easiest. They span 0.51 eV, or 16% of the largest."}}, "structure": {"about": "The lowest form at the boundary, relaxed in r²SCAN, in Å, from the guest outwards. The boundary is normal to z.", "cell": [[9.336, 3.967, 0.0], [-2.873, 7.935, 0.0], [0.0, 0.0, 25.862]], "atoms": "S 0.00 0.00 0.00; Si 1.64 -0.61 1.34; Si -0.37 -2.19 -0.34; W -0.60 0.55 2.35; Si -1.47 2.18 0.61; Si 1.82 1.97 -0.46; Si 0.38 -1.01 -2.72; Si -0.52 -2.06 2.06; Si -2.64 -0.74 -1.26; Si 1.58 1.98 1.87; Si 0.33 1.46 -3.08; W 2.53 0.37 -2.28; Si -0.42 3.22 -1.21; Si -2.55 1.76 -1.66; Si 2.44 -2.17 -1.68; W -3.51 0.78 0.79; W 1.62 -3.21 0.85; Si -2.70 -0.81 2.77; W 3.81 0.74 0.76; W -1.82 0.11 -3.55; Si -3.59 -1.71 0.74; Si 3.67 -1.77 0.69; Si -0.53 3.13 2.75; W 0.33 -3.57 -2.22; W -2.54 -3.35 -0.81; Si -1.84 -2.45 -3.10; W 2.35 0.31 3.67; Si 0.22 -1.09 4.24; Si -2.70 1.73 3.22; Si 2.36 -2.27 3.27; Si -0.80 -4.47 0.92; Si 2.52 2.93 -2.69; Si 4.62 -0.77 -1.25; Si 0.22 1.46 4.64; W -2.68 -3.41 2.35; W 1.77 4.55 -0.84; Si 3.50 3.48 0.80; W 1.04 -0.17 -5.04; Si -1.83 2.66 -4.08; W -4.70 0.38 -2.23; Si 4.61 1.79 -1.69; W 0.23 -3.66 3.75; W 1.63 4.52 2.35; Si 3.20 -1.32 -4.09; Si 4.53 -0.83 2.76; Si 1.03 -2.72 -4.52; W 0.32 4.06 -3.57; W -1.93 0.06 5.12; Si 2.39 2.88 4.17; Si -1.95 -2.51 4.64; Si 3.19 1.24 -4.54; Si 4.48 1.73 3.20; Si -5.42 2.00 -0.47; Si -1.11 -1.56 -5.48; Si -3.99 -1.30 -4.08; Si -1.79 -4.99 -2.66; Si 1.03 2.40 -5.46; W -4.81 0.32 3.73; Si -1.12 0.98 -5.94; Si -4.00 1.25 -4.51; Si -5.54 1.93 1.98; Si -1.92 2.62 5.61; W 0.23 4.02 5.12; Si 3.11 -1.34 5.61; W -1.12 -4.13 -5.01; W -3.98 -3.86 -3.58; W 0.96 -0.19 6.53; Si 0.95 -2.78 6.06; Si 2.47 5.47 -3.12; Si -1.92 -5.05 4.20; Si 3.10 1.20 6.05; Si -4.08 -1.35 5.60; W 3.18 3.81 -5.03; W -3.27 -0.42 -6.39; Si -1.20 -1.60 7.01; W 5.24 0.07 5.11; Si 1.75 -1.82 -6.91; Si -4.09 1.19 6.04; W -1.12 3.54 -6.41; Si -3.28 -2.99 -5.94; Si 0.96 2.37 7.01; Si 2.37 5.42 4.64; W 3.91 -0.42 -6.41; Si 1.74 0.72 -7.35; Si -1.20 0.94 7.47; Si 1.03 4.94 -5.95; W -1.21 -4.17 6.54; W -0.42 -0.70 -7.84; Si -3.28 2.15 -6.90; Si -0.42 -3.25 -7.34; W 3.10 3.76 6.53; Si 3.91 2.15 -6.91; Si -3.27 -5.53 -5.48; Si -0.41 1.87 -8.31; W -3.34 -0.45 7.93; W 1.74 3.27 -7.83; Si -3.35 -3.02 7.47; W -1.19 3.51 7.93; Si 1.69 -1.85 8.44; W 3.84 -0.46 7.93; Si -2.57 -2.09 -8.31; Si 0.96 4.91 7.47; Si 1.68 0.70 8.86; Si -2.60 0.44 -8.75; Si -5.44 0.72 -7.34; Si -3.34 2.12 8.43; W -0.46 -0.72 9.35; Si -0.47 -3.27 8.86; W -2.57 -4.66 -7.83; Si 3.85 2.12 8.43; Si -3.35 -5.56 7.00; W 2.44 -0.96 -9.22; Si 4.61 -2.09 -8.31; Si 2.43 -3.53 -8.75; Si 4.58 0.44 -8.75; Si 0.32 -2.37 -9.73; Si -0.45 1.86 9.84; W -2.59 3.01 -9.22; W 1.69 3.25 9.35; Si 2.48 1.60 -9.73; Si 0.29 0.17 -10.18; Si -2.61 -2.11 9.84; W -4.74 -0.95 -9.21; Si -5.50 0.69 8.86; Si -2.63 0.42 10.27; W -2.62 -4.69 9.35; W -1.86 -1.20 -10.60; Si -4.70 1.60 -9.73; W 0.29 2.77 -10.60; Si -1.86 -3.80 -10.18; W 2.41 -0.97 10.74; Si 4.58 -2.11 9.84; Si 2.39 -3.54 10.27; Si -1.89 1.38 -10.96; Si 4.55 0.42 10.27; Si 2.45 4.14 -10.18; W -2.62 3.00 10.73; Si 0.30 -2.38 11.25; Si 2.46 1.59 11.25; Si 3.14 -2.59 -10.96; Si 0.29 0.17 11.70; W -4.77 -0.97 10.73; W 5.32 -1.20 -10.60; Si -4.05 -2.59 -10.96; Si 1.26 1.10 -12.17; W 1.08 -1.39 -12.17; Si -4.72 1.59 11.25; W -1.86 -1.20 12.12; W 0.29 2.77 12.12; Si -1.86 -3.80 11.70; Si -0.90 -2.86 -12.17; Si 2.45 4.14 11.70; Si 3.49 -0.17 -12.17; Si -1.89 1.38 12.48; Si -3.69 -0.17 -12.17; Si -1.54 3.80 -12.17; W 3.23 2.58 -12.17; W -3.95 2.58 -12.17; Si 3.14 -2.59 12.48; W 5.32 -1.20 12.12; Si -4.05 -2.59 12.48; Si 3.41 5.07 -12.17"}, "run_times": ["relaxations with the learned potential PET-MAD, which propose the guest's sites, 3 runs (81 to 162 atoms): 76 to 159 s each on 16 vCPUs (Intel Xeon).", "r²SCAN relaxation, 20 runs (81 to 162 atoms): 54 to 691 s each on 8 vCPUs (AMD EPYC, Intel Xeon).", "r²SCAN single point, with a search for lower electronic states, in the DFT code, 3 runs (81 atoms): 194 to 256 s each on 8 vCPUs (AMD EPYC).", "r²SCAN single point, with a search for lower electronic states, in the DFT code, 5 runs (81 to 432 atoms): 20 to 74 s each on one H100.", "PBEsol stresses of the perfect crystal, for its lattice, in the DFT code (3 atoms): 22 s on 16 vCPUs (AMD EPYC).", "PBEsol single point, with a search for lower electronic states, in the DFT code, 4 runs (81 to 432 atoms): 13 to 29 s each on one H100.", "PBEsol single point, with a search for lower electronic states, in the DFT code, 3 runs (81 atoms): 82 to 115 s each on 8 vCPUs (AMD EPYC).", "RPBE stresses of the perfect crystal, for its lattice, in the DFT code (3 atoms): 25 s on 16 vCPUs (AMD EPYC).", "RPBE single point, with a search for lower electronic states, in the DFT code, 6 runs (81 to 432 atoms): 12 to 31 s each on one H100.", "RPBE single point, with a search for lower electronic states, in the DFT code, 3 runs (81 atoms): 119 to 165 s each on 8 vCPUs (AMD EPYC, Intel Xeon).", "r²SCAN single point, with a search for lower electronic states, in the DFT code, 3 runs (162 atoms): 371 to 442 s each on 16 vCPUs (AMD EPYC, Intel Xeon).", "PBEsol single point, with a search for lower electronic states, in the DFT code (162 atoms): 209 s on 16 vCPUs (AMD EPYC).", "PBEsol single point, with a search for lower electronic states, in the DFT code, 3 runs (162 atoms): 17 to 29 s each on one H200.", "RPBE single point, with a search for lower electronic states, in the DFT code (162 atoms): 248 s on 16 vCPUs (Intel Xeon).", "r²SCAN single point, with a search for lower electronic states, in the DFT code, 2 runs (162 atoms): 35 to 42 s each on one H200.", "r²SCAN relaxation, 4 runs (162 to 432 atoms): 13 to 21 s each on one H100.", "RPBE single point, with a search for lower electronic states, in the DFT code (162 atoms): 25 s on one H200."]}